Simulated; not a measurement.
{"formula": "Mg2TiRh4Sn", "space_group": "P4/mmm", "property": "relaxed structure and formation energy", "method": {"name": "r²SCAN", "program": "dft", "known_error": "On alloys and other crystals with few anions or none in our tests, it missed measured formation enthalpies by 0.05 eV per atom and volumes by 1.5% on average. Its competing phases and elements may have used one too. Put on one zero, their energies agreed within 0.13 meV per atom in nine of ten, but about one magnetic run in fifty ended in another state."}, "notes": ["A learned potential took the relaxation's first steps, and DFT finished it. No distortion of lower symmetry was looked for, except any that an order of spins or orbitals brings, so the crystal may be unstable against one.", "The values with spin–orbit coupling rest on a further run, with no atom moved. All the others leave it out.", "The hull is built from a list of measured and predicted phases of these elements, in the same method. Most of those were relaxed by a learned potential and then loosely by DFT, which in a few left the potential's cell as it was.", "In our tests the cohesive energies of 22 transition metals missed by 0.4 eV per atom on average, and a compound carries its elements' errors in proportion.", "The states at the Fermi level are averaged over about 0.1 eV.", "A label such as Mg1 counts that element's sites, in the structure's order.", "Our list of phases has no other structure of this formula, so none was compared.", "r²SCAN puts grey tin, the reference for Sn, about 0.1 eV per atom too far below white tin, the metal (against the real difference in Mehl et al., arXiv:2010.07168). So a metal's formation energy can be about 0.1 eV too high for each Sn atom, as our fit to measured intermetallics also finds, with a wide scatter. That changes its energy above the hull only where elemental Sn is a competing phase."], "structure": {"cell": {"a": 4.359, "c": 6.314}, "sites": [["Mg", "1a", 0, 0, 0], ["Mg", "1d", 0.5, 0.5, 0.5], ["Ti", "1b", 0, 0, 0.5], ["Rh", "4i", 0, 0.5, 0.2571], ["Sn", "1c", 0.5, 0.5, 0]], "relaxed_in": "r²SCAN", "before_relaxation": {"source": "a calculated one from the Open Quantum Materials Database", "space_group": "P4/mmm", "cell": {"a": 4.383, "c": 6.373}, "sites": [["Mg", "1a", 0, 0, 0], ["Mg", "1d", 0.5, 0.5, 0.5], ["Ti", "1b", 0, 0, 0.5], ["Rh", "4i", 0, 0.5, 0.2585], ["Sn", "1c", 0.5, 0.5, 0]]}}, "values": {"formation_energy_eV_per_atom": -0.749, "energy_above_hull_meV_per_atom": 3, "cohesive_energy_eV_per_atom": 4.89, "band_gap_eV": 0.0, "states_at_fermi_level_per_eV_per_atom": 0.27, "unenhanced_sommerfeld_coefficient_mJ_per_K2_per_mol_of_atoms": 0.63, "density_g_per_cm3": 8.68, "volume_Å3_per_atom": 14.99, "magnetic_order": "none", "formation_energy_with_spin_orbit_eV_per_atom": -0.746, "band_gap_with_spin_orbit_eV": 0.0, "states_at_fermi_level_with_spin_orbit_per_eV_per_atom": 0.26, "dimensions_of_bonding": 3, "is_polar": false, "nearest_neighbours_Å": {"Mg–Rh": 2.66, "Ti–Rh": 2.66, "Rh–Sn": 2.72}, "neighbours": {"Mg1": "8 Rh at 2.72 Å, 4 Sn at 3.08 Å and 2 Ti at 3.16 Å", "Mg2": "8 Rh at 2.66 Å, 4 Ti at 3.08 Å and 2 Sn at 3.16 Å", "Ti": "8 Rh at 2.66 Å and 6 Mg (4 at 3.08 and 2 at 3.16 Å)", "Rh": "4 Mg (2 at 2.66 and 2 at 2.72 Å), 2 Ti at 2.66 Å, 2 Sn at 2.72 Å and 5 Rh (1 at 3.07 and 4 at 3.08 Å)", "Sn": "8 Rh at 2.72 Å and 6 Mg (4 at 3.08 and 2 at 3.16 Å)"}, "lowest_mixture_of_other_formulas": [{"formula": "MgRh2Sn", "space_group": "Fm-3m", "share_of_atoms": 0.5, "formation_energy_eV_per_atom": -0.668, "structure_is_from": "the Materials Project"}, {"formula": "MgTiRh2", "space_group": "P4/mmm", "share_of_atoms": 0.5, "formation_energy_eV_per_atom": -0.838, "structure_is_from": "OQMD"}], "energy_above_that_mixture_meV_per_atom": 3}, "notes_on_the_results": {"notes": ["The formation energy is relative to hcp Mg, ω-Ti (lower in r²SCAN than its usual form), fcc Rh and grey Sn.", "No lower state came from starting with parallel spins.", "Its electrons could fill whole bands, but these overlap the next by at least 0.75 eV."]}, "run_times": {"relaxation_and_ground_state": ["The learned potential PET-MAD, first guess at the structure, which DFT may not use (8 atoms): 12 s on 4 vCPUs (AMD EPYC).", "r²SCAN single point, 5 runs (8 atoms): from 8 s (72 k-points, spin-polarised) to 16 s (720 k-points) on 4 vCPUs (AMD EPYC), summing to 60 s.", "r²SCAN relaxation (8 atoms, 288 k-points, 5 steps): 15 s on 4 vCPUs (AMD EPYC).", "r²SCAN single point with band energies (8 atoms, 392 k-points, bands at 186 k-points): 19 s on 4 vCPUs (AMD EPYC).", "r²SCAN single point with density of states (8 atoms, 245 k-points, 1,960-point k-mesh for the density of states): 12 s on 4 vCPUs (AMD EPYC).", "r²SCAN+SOC single point with density of states (8 atoms, 245 k-points, 1,960-point k-mesh for the density of states): 20 s on 16 vCPUs (AMD EPYC).", "Together these used 13 vCPU-minutes."]}}